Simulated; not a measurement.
{"material": "amorphous SiO₂/largely crystalline HfO₂ with an oxide layer of 50% Dy and 50% Sr", "family": "dipole layers between amorphous silica and largely crystalline hafnia", "design": {"dopant": "Dy", "codopant": "Sr", "share": 50}, "added_cations_1e14_per_cm2": {"Dy": 3.63, "Sr": 3.63}, "method": "Learned potentials made this structure. NEP89 quenched the two films, and PET-MAD relaxed them, and then, with every mass set to 25 u, melted the middle of the stack at 5000 K, held it at 3200 K for 4.5 ps, cooled it to 1400 K in 9 ps and then to 100 K, and relaxed it. r²SCAN in our DFT code at 500 eV (PAW, Γ point, dipole correction) then relaxed it for up to 12 steps, towards 0.12 eV/Å. Atoms tagged 0 stayed where the potentials put them, and those tagged 2 moved as one body. The undoped stacks' and crystalline oxides' values were calculated beforehand in our DFT code, with the same PAW files. A threshold shift is the vacuum step of a blank, which is the same stack with a layer of HfO₂, less this stack's. The learned potential is poor for open 4f shells, so it melted Y in place of Dy, and only the DFT relaxation tells the two apart. There Dy is trivalent, with its 4f electrons held in the core, so their levels are left out of the gap.", "check_against_measurements": "This method missed its check: for six elements, differences between mean shifts were 0.32 V off, where 0.25 was allowed and predicting no change gives 0.44. That supports a large change's direction, and not its size. The other quantities are unchecked. Measured with Dy alone, in other stacks: about −0.25 V from a 1 nm cap, of which an unknown share reached the interface (Van Elshocht et al., Journal of Vacuum Science and Technology B 27, 209, 2009). Measured with Sr alone, in other stacks: the most negative of five caps of unknown dose (Kirsch et al., Applied Physics Letters, 2008), whose shifts were 0.25 to 0.6 V in size (Sivasubramani et al., VLSI Symposium 2007).", "limits": "There is no silicon channel, gate metal or fixed charge, and the layer was put at the interface by hand. The potentials have no explicit long-range electrostatics. PET-MAD's energies favour large dipoles more than r²SCAN's do, so it probably exaggerates differences between layers. The slab's free faces can set its gap. The melt's height is fixed by an assumed volume for each oxide, which the added thickness mostly repeats.", "note": "This is one small glass. Its step scatters from glass to glass by 0.6 to 1.2 V, depending on the layer, so only the mean of many is a prediction. A state's shares are as our DFT code divides it among the atoms, and another division would give other shares.", "caution": "Some of these results are doubtful; see the notes after them.", "zero_of_the_shifts": "The blank only adds HfO₂ to HfO₂, which should shift nothing, yet its vacuum step lies 0.26 ± 0.05 V from that of the stack with no layer, for an unknown cause. So the zero of these shifts is unsure by about that much, and those from the blank were mostly more negative than the measured ones.", "threshold_shift_of_all_cells_V": {"mean": -0.905, "standard_error": 0.085, "cells": 127, "mean_from_the_stack_with_no_layer": -0.65}, "r2SCAN": {"vacuum_step_hafnia_less_silica_eV": 0.473, "slab_gap_eV": 3.388, "highest_filled_state_shares": {"O": 0.95, "Si": 0.0, "Hf": 0.02, "Dy": 0.02, "Sr": 0.01}, "lowest_empty_state_shares": {"O": 0.68, "Si": 0.26, "Hf": 0.0, "Dy": 0.01, "Sr": 0.05}, "threshold_shift_V": -1.527, "largest_force_left_eV_per_angstrom": 0.073, "dopants": {"Dy": {"effective_coordination_number": 4.91, "oxygen_bond_angstrom": 2.221, "share_of_its_oxygens_on_Si": 0.35, "share_of_its_oxygens_on_Hf": 0.59}, "Sr": {"effective_coordination_number": 4.42, "oxygen_bond_angstrom": 2.501, "share_of_its_oxygens_on_Si": 0.53, "share_of_its_oxygens_on_Hf": 0.33}}, "Si_O_Si_bridges": 43, "oxygens_on_one_Si": 10, "O_O_bonds": 0}, "structure_from_the_learned_potentials": {"cell_angstrom": [10.5, 10.5, 29.0], "elements": "O Si O O O Si Si Si Si O O Si O O Si O O Si O O O Si O O O O O Si Si Si O O O O O Si O Si O Si O O O Si Si O O O Si Si O O Si O Si O O O O O O Si O O Si O O O O O O Si Hf O O Hf O Hf O Hf O O Hf O Hf O O O O O Hf Hf Hf O O Hf O O O Hf O Hf O Hf O O O O Hf Hf Hf Hf O Hf O O O Hf O O O O O Hf O Hf O O O O Hf O O O O Hf O O O O O Hf O O Dy O Sr Sr O O O O Sr O O Dy O O Dy O Dy Sr", "tags": "000101101000011110101101111000110100010111000001100111101000011001010111222211211122221111112221221122221111221112222112212122111112211121222211111111111111111111", "positions_angstrom": [[9.705, 2.914, 5.121], [5.353, 4.503, 6.532], [2.316, 9.972, 5.645], [6.132, 3.729, 10.455], [0.91, 6.389, 7.461], [1.722, 7.29, 11.342], [4.291, 0.947, 13.007], [0.956, 6.766, 5.862], [0.799, 6.689, 16.257], [6.154, 0.969, 7.727], [7.594, 1.298, 5.559], [10.492, 2.656, 8.271], [0.578, 3.699, 7.176], [8.151, 8.365, 10.435], [4.839, 2.798, 10.796], [1.532, 7.316, 9.758], [2.216, 9.859, 9.764], [9.18, 1.547, 5.897], [4.821, 9.912, 10.009], [6.654, 5.392, 6.152], [1.937, 5.718, 11.824], [3.367, 9.738, 10.84], [1.204, 1.643, 8.649], [1.153, 3.107, 11.407], [8.347, 7.169, 12.761], [3.576, 1.766, 14.168], [9.215, 6.289, 10.245], [7.882, 5.614, 7.158], [3.874, 9.891, 6.182], [2.011, 6.292, 8.647], [8.565, 0.455, 14.251], [6.51, 6.287, 9.855], [5.508, 2.968, 6.014], [3.098, 8.226, 11.572], [10.183, 0.298, 5.548], [0.75, 9.684, 6.111], [4.953, 0.424, 5.479], [7.959, 7.04, 9.466], [9.308, 1.839, 7.496], [2.13, 4.328, 10.91], [0.021, 0.538, 10.385], [3.635, 3.822, 11.155], [0.666, 5.363, 5.039], [6.073, 1.426, 6.161], [3.725, 6.947, 6.344], [9.153, 5.271, 6.313], [5.13, 4.514, 8.153], [2.039, 4.819, 9.355], [10.357, 2.121, 10.914], [10.303, 4.247, 5.854], [4.221, 5.457, 5.887], [9.845, 3.076, 9.68], [0.988, 0.112, 9.1], [9.349, 3.054, 14.439], [6.321, 4.745, 9.251], [3.804, 10.355, 7.746], [9.279, 1.981, 12.07], [2.442, 7.147, 5.408], [4.506, 8.368, 6.107], [0.769, 9.697, 7.744], [0.193, 8.203, 5.645], [9.23, 7.431, 11.484], [5.206, 10.137, 13.279], [7.91, 7.113, 7.808], [4.909, 0.551, 8.696], [0.283, 7.842, 11.884], [7.689, 4.542, 8.379], [4.471, 1.908, 9.476], [3.37, 6.848, 7.941], [5.225, 1.932, 12.066], [0.565, 1.18, 13.893], [9.514, 1.64, 13.669], [0.917, 6.546, 23.523], [0.909, 2.544, 21.954], [0.917, 5.069, 22.139], [4.415, 1.292, 23.535], [6.147, 6.373, 19.868], [2.78, 9.998, 18.422], [2.667, 5.395, 23.955], [0.978, 2.539, 19.883], [7.763, 0.848, 18.325], [10.05, 0.598, 16.873], [6.164, 3.955, 22.429], [6.167, 0.144, 23.961], [0.913, 1.289, 23.534], [7.913, 10.322, 22.14], [6.148, 1.131, 20.173], [4.511, 0.676, 18.321], [2.446, 6.356, 19.77], [9.687, 8.96, 20.334], [6.237, 4.908, 18.346], [4.504, 2.275, 19.777], [7.915, 6.545, 23.525], [4.412, 7.793, 21.947], [0.915, 10.324, 22.133], [9.617, 4.991, 18.737], [2.664, 2.586, 23.909], [7.91, 2.545, 21.949], [4.173, 8.495, 18.274], [9.559, 10.211, 18.57], [6.168, 7.835, 23.902], [7.914, 1.294, 23.533], [4.416, 10.32, 22.146], [2.665, 3.953, 22.433], [9.625, 3.739, 20.353], [4.349, 5.852, 18.223], [6.199, 3.677, 20.289], [6.067, 1.292, 15.772], [6.165, 9.207, 22.43], [9.664, 9.21, 22.419], [6.213, 10.025, 18.546], [2.503, 5.045, 17.889], [2.654, 8.889, 20.313], [4.416, 6.54, 23.53], [2.659, 7.838, 23.9], [9.657, 2.589, 23.911], [7.911, 7.795, 21.94], [0.886, 7.672, 19.82], [2.766, 3.615, 20.237], [9.666, 5.4, 23.953], [4.414, 5.069, 22.14], [2.456, 6.503, 16.309], [9.665, 7.84, 23.89], [4.272, 7.287, 19.855], [4.412, 2.541, 21.95], [2.664, 9.206, 22.425], [2.785, 3.697, 16.507], [2.375, 1.175, 19.49], [0.784, 3.817, 18.337], [8.063, 8.849, 18.368], [7.904, 7.497, 19.822], [9.666, 0.145, 23.951], [6.165, 5.394, 23.953], [0.887, 9.14, 18.346], [6.24, 5.505, 16.425], [7.828, 2.268, 19.866], [2.66, 0.143, 23.954], [8.024, 3.616, 18.3], [7.914, 5.072, 22.138], [0.917, 7.794, 21.936], [6.162, 2.586, 23.904], [9.663, 3.957, 22.434], [9.722, 6.422, 20.141], [6.051, 9.105, 16.759], [4.915, 7.251, 16.294], [4.985, 3.232, 18.098], [8.16, 2.21, 16.308], [1.294, 3.536, 14.557], [8.052, 6.147, 18.221], [6.065, 7.688, 14.482], [2.603, 0.072, 16.507], [0.235, 8.046, 15.634], [5.972, 7.975, 12.17], [0.584, 6.42, 17.935], [3.148, 0.363, 11.952], [6.668, 9.97, 14.877], [6.152, 8.873, 20.227], [0.019, 5.422, 15.639], [4.117, 1.88, 16.332], [9.804, 1.278, 19.816], [0.75, 10.166, 15.45], [8.178, 6.26, 15.066]]}, "structure_after_r2SCAN": {"cell_angstrom": [10.5, 10.5, 29.0], "elements": "O Si O O O Si Si Si Si O O Si O O Si O O Si O O O Si O O O O O Si Si Si O O O O O Si O Si O Si O O O Si Si O O O Si Si O O Si O Si O O O O O O Si O O Si O O O O O O Si Hf O O Hf O Hf O Hf O O Hf O Hf O O O O O Hf Hf Hf O O Hf O O O Hf O Hf O Hf O O O O Hf Hf Hf Hf O Hf O O O Hf O O O O O Hf O Hf O O O O Hf O O O O Hf O O O O O Hf O O Dy O Sr Sr O O O O Sr O O Dy O O Dy O Dy Sr", "tags": "000101101000011110101101111000110100010111000001100111101000011001010111222211211122221111112221221122221111221112222112212122111112211121222211111111111111111111", "positions_angstrom": [[9.705, 2.914, 5.121], [5.353, 4.503, 6.532], [2.316, 9.972, 5.645], [6.187, 3.683, 10.434], [0.91, 6.389, 7.461], [1.77, 7.293, 11.326], [4.463, 0.907, 13.1], [0.956, 6.766, 5.862], [1.356, 6.761, 16.367], [6.154, 0.969, 7.727], [7.594, 1.298, 5.559], [10.492, 2.656, 8.271], [0.578, 3.699, 7.176], [8.178, 8.314, 10.481], [4.885, 2.782, 10.817], [1.565, 7.341, 9.741], [2.252, 9.936, 9.82], [9.18, 1.547, 5.897], [4.855, 9.915, 9.985], [6.654, 5.392, 6.152], [1.998, 5.72, 11.779], [3.432, 9.742, 10.867], [1.204, 1.643, 8.649], [1.261, 3.075, 11.317], [8.464, 7.0, 12.751], [3.788, 1.67, 14.324], [9.262, 6.261, 10.18], [7.882, 5.614, 7.158], [3.874, 9.891, 6.182], [2.011, 6.292, 8.647], [8.881, 0.507, 14.367], [6.527, 6.265, 9.86], [5.508, 2.968, 6.014], [3.134, 8.223, 11.561], [10.183, 0.298, 5.548], [0.75, 9.684, 6.111], [4.953, 0.424, 5.479], [7.971, 7.021, 9.472], [9.308, 1.839, 7.496], [2.2, 4.328, 10.885], [0.009, 0.53, 10.37], [3.716, 3.858, 11.142], [0.666, 5.363, 5.039], [6.073, 1.426, 6.161], [3.725, 6.947, 6.344], [9.153, 5.271, 6.313], [5.13, 4.514, 8.153], [2.073, 4.819, 9.331], [10.423, 2.118, 10.931], [10.303, 4.247, 5.854], [4.221, 5.457, 5.887], [9.852, 3.053, 9.694], [1.003, 0.112, 9.112], [9.745, 3.081, 14.574], [6.327, 4.73, 9.254], [3.804, 10.355, 7.746], [9.493, 2.003, 12.199], [2.442, 7.147, 5.408], [4.506, 8.368, 6.107], [0.769, 9.697, 7.744], [0.193, 8.203, 5.645], [9.288, 7.355, 11.463], [5.45, 10.148, 13.34], [7.91, 7.113, 7.808], [4.909, 0.551, 8.696], [0.321, 7.825, 11.852], [7.689, 4.542, 8.379], [4.476, 1.897, 9.499], [3.37, 6.848, 7.941], [5.276, 1.956, 12.108], [0.896, 1.186, 13.954], [9.851, 1.667, 13.788], [1.497, 6.53, 23.705], [1.488, 2.527, 22.136], [1.496, 5.053, 22.321], [4.994, 1.276, 23.717], [6.689, 6.388, 20.046], [3.351, 10.017, 18.624], [3.246, 5.379, 24.137], [1.559, 2.565, 20.073], [8.315, 0.87, 18.481], [10.568, 0.598, 16.97], [6.744, 3.939, 22.611], [6.746, 0.127, 24.143], [1.493, 1.272, 23.716], [8.492, 10.306, 22.322], [6.721, 1.139, 20.329], [5.067, 0.714, 18.486], [2.974, 6.372, 19.898], [10.235, 8.973, 20.493], [6.787, 4.951, 18.526], [5.077, 2.305, 19.948], [8.495, 6.528, 23.707], [4.991, 7.776, 22.129], [1.494, 10.308, 22.315], [10.174, 5.005, 18.917], [3.243, 2.569, 24.091], [8.49, 2.529, 22.131], [4.785, 8.531, 18.471], [10.114, 10.224, 18.698], [6.747, 7.819, 24.084], [8.494, 1.277, 23.715], [4.996, 10.304, 22.328], [3.244, 3.937, 22.615], [10.185, 3.737, 20.521], [4.893, 5.878, 18.389], [6.773, 3.681, 20.442], [6.445, 1.441, 15.745], [6.744, 9.19, 22.612], [10.244, 9.193, 22.601], [6.77, 10.041, 18.745], [3.043, 5.103, 18.015], [3.233, 8.885, 20.485], [4.995, 6.523, 23.712], [3.238, 7.822, 24.082], [10.237, 2.573, 24.093], [8.49, 7.778, 22.122], [1.432, 7.696, 20.001], [3.352, 3.614, 20.428], [10.246, 5.384, 24.135], [4.994, 5.052, 22.322], [3.019, 6.586, 16.463], [10.245, 7.824, 24.072], [4.813, 7.29, 20.043], [4.991, 2.525, 22.132], [3.243, 9.19, 22.607], [3.283, 3.761, 16.604], [2.93, 1.19, 19.665], [1.374, 3.867, 18.53], [8.601, 8.865, 18.539], [8.468, 7.518, 20.01], [10.246, 0.129, 24.133], [6.745, 5.377, 24.135], [1.454, 9.172, 18.533], [6.802, 5.605, 16.607], [8.409, 2.284, 20.033], [3.24, 0.127, 24.136], [8.59, 3.63, 18.45], [8.494, 5.056, 22.32], [1.497, 7.778, 22.118], [6.742, 2.57, 24.086], [10.243, 3.941, 22.616], [10.304, 6.429, 20.311], [6.588, 9.238, 16.881], [5.441, 7.327, 16.513], [5.516, 3.268, 18.248], [8.565, 2.202, 16.458], [1.699, 3.514, 14.745], [8.604, 6.16, 18.436], [6.431, 7.764, 14.624], [3.146, 0.103, 16.711], [0.854, 8.148, 15.748], [6.12, 7.924, 12.375], [1.1, 6.443, 18.025], [3.312, 0.299, 12.052], [6.986, 10.067, 14.938], [6.732, 8.88, 20.422], [0.579, 5.536, 15.659], [4.563, 1.92, 16.517], [10.395, 1.294, 19.921], [1.349, 10.253, 15.563], [8.634, 6.262, 15.137]]}, "notes_on_the_results": {"known_limit": "Where our DFT code holds a lanthanide's 4f shell in the core, it uses pslibrary's PAW files with an added f projector. That projector was set by agreement with VASP, so a repeat in VASP isn't wholly independent. "}, "run_times": ["melt and quench of 2 cells with the learned potential PET-MAD, 64 runs (162 atoms): 2,756 to 5,917 s each on 4 vCPUs (AMD EPYC, Intel Xeon).", "r²SCAN relaxation in our DFT code, 128 runs (162 atoms): 117 to 657 s each on 16 vCPUs (AMD EPYC, Intel Xeon).", "HSE06 single point in our DFT code, 3 runs (162 atoms): 577 to 1,061 s each on 16 vCPUs (AMD EPYC, Intel Xeon)."]}